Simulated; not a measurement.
{"formula": "Fe2B7", "space_group": "Pbam", "property": "orbital make-up of the electronic states", "method": {"name": "r²SCAN, with Löwdin's projections of the states", "program": "our DFT code", "known_error": "In our tests on 61 crystals, our DFT code and VASP agreed within 0.05 eV on a centre and 1 point on a share nine times in ten, but another choice of orbitals often changes a share by 10 to 60% of itself, and typically moves a centre by 0.1 eV, or by 0.3 for an early metal's d and 0.7 for a metal's p."}, "notes": ["Our DFT code projects the states on free atoms' orbitals, made orthogonal by Löwdin's method, and our own script averages over energy, so counts and shares are approximate.", "A shell's centre is the mean energy of the middle 80% of its filled states, over all its element's atoms, and its marks are the means around their 10% and 90% points. Its count includes its share of the bonds, so a formally empty shell has one too.", "Energies are from the Fermi level, and states are counted down to −12 eV, or −17 for B 2p. A shell may have gaps between its marks, so its centre is a mean and needn't be a level. Weight in a distant band can pull a mark far out, and the centre too.", "Densities of states are of both spins, and are converged to about 5%, except beside narrow peaks and in dips. Those at the Fermi level are averaged over about 0.1 eV, so beside a steep edge they take in its tail.", "The rest of the states lies in shells that aren't named, such as most elements' outer s, or in no orbital, as between the atoms. Most metals' empty p shells aren't projected on, so their neighbours' counts and shares take in part of that weight.", "The remaining notes are on the crystal's structure and ground state.", "The measured crystal that matches it was made under high pressure, and may be only metastable at normal pressure.", "r²SCAN puts the magnetic metals Cr, Fe and Co too low in energy beside many of their compounds, so one that has been made can seem unstable, most of all where that element is among its competing phases.", "r²SCAN can give a metal moments that are too large, or that the real one lacks, and can choose the wrong order."], "caution": "The crystal's structure or ground state is in some doubt; see the notes after the results.", "values": {"filled_shells": {"Fe 3d": {"electrons_per_atom": 6.8, "centre_eV": -2.93, "lower_mark_eV": -6.2, "upper_mark_eV": -0.8}, "B 2p": {"electrons_per_atom": 2.5, "centre_eV": -6.25, "lower_mark_eV": -11.8, "upper_mark_eV": -2.3}}, "states_at_the_fermi_level_per_eV_per_atom": 0.17, "mean_states_per_eV_per_atom_in_ranges_from_the_fermi_level": {"−1.5 to 0 eV": 0.31, "−0.3 to 0 eV": 0.19, "0 to 0.3 eV": 0.21, "0 to 1.5 eV": 0.31}, "shares_at_the_fermi_level_percent": {"Fe 3d": 67, "B 2p": 29, "the rest": 3}, "states_at_the_fermi_level_per_eV_per_atom_of_its_element": {"Fe 3d": 0.52, "B 2p": 0.065}}, "structure": {"cell": {"a": 10.579, "b": 16.985, "c": 2.867}, "sites": [["Fe", "4g", 0.0319, 0.2216, 0], ["Fe", "4g", 0.11, 0.9667, 0], ["Fe", "4h", 0.1784, 0.6215, 0.5], ["Fe", "4h", 0.2336, 0.3843, 0.5], ["B", "4g", 0.0573, 0.5537, 0], ["B", "4g", 0.1004, 0.4451, 0], ["B", "4g", 0.1383, 0.838, 0], ["B", "4g", 0.1444, 0.7195, 0], ["B", "4g", 0.2078, 0.1792, 0], ["B", "4g", 0.2125, 0.2884, 0], ["B", "4g", 0.2116, 0.5223, 0], ["B", "4h", 0.0254, 0.3992, 0.5], ["B", "4h", 0.0375, 0.0478, 0.5], ["B", "4h", 0.0445, 0.7008, 0.5], ["B", "4h", 0.0533, 0.8685, 0.5], ["B", "4h", 0.1082, 0.302, 0.5], ["B", "4h", 0.124, 0.1404, 0.5], ["B", "4h", 0.194, 0.0367, 0.5]], "relaxed_in": "r²SCAN", "starting_structure": "a measured one from the Crystallography Open Database"}, "ground_state": {"method": "r²SCAN", "program": "our DFT code", "energy_above_hull_meV_per_atom": 15, "magnetic_order": "antiferromagnetic", "kind_of_order_is_decided_in_this_method": false}, "notes_on_the_results": {"notes": ["Within 1.5 eV of the Fermi level the density of states, per eV and atom and averaged over about 0.1 eV, is highest (0.44) at the lower end of that range. Within 1.5 eV of the Fermi level it is lowest (0.17) at −0.05 eV.", "The remaining notes are on the crystal's structure and ground state.", "The magnetic order is undecided, since the lowest states are too close to rank with confidence.", "Against the structure on which the magnetic orders were first compared, the lowest one's relaxation shifts atoms by up to 0.10 Å."]}, "run_times": {"this_property": ["Our DFT code, r²SCAN single point with density of states (72 atoms, 144 k-points, 644-point k-mesh for the density of states, spin-polarised): 12 min on 16 vCPUs (AMD EPYC)."]}}